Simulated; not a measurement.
{"formula": "Cs2CoPd2Se4", "space_group": "Fmmm", "property": "band gap", "method": {"name": "HSE06, without phonons or spin–orbit coupling", "program": "dft", "known_error": "In our tests on 44 magnetic insulators of 3d metals, HSE06 missed the measured gap, mostly an edge of absorption, by 0.7 eV on average, and was usually too wide."}, "notes": ["Whether the gap is direct is judged in the zone of the magnetic cell, which is 4 times as large as the crystal's primitive cell and folds its bands.", "HSE06 can open a false gap in a magnetic chalcogenide, pnictide or intermetallic compound of V, Cr, Fe, Co or Ni that is really a metal, or make a real gap far too wide: in one of our tests three times the measured one.", "The remaining notes are on the crystal's structure and ground state.", "r²SCAN's large moments can open a gap in a chalcogenide or pnictide of Fe, Co or Ni that is really a metal, as FeSe is, though a real gap may also be over twice as wide.", "r²SCAN+rVV10 can choose the wrong magnetic order, or give one to a crystal that really has none."], "caution": "The crystal's structure or ground state is in some doubt; see the notes after the results.", "structure": {"cell": {"a": 6.517, "b": 10.671, "c": 14.445}, "sites": [["Cs", "8i", 0, 0, 0.3435], ["Co", "4a", 0, 0, 0], ["Pd", "8e", 0.25, 0.25, 0], ["Se", "16m", 0, 0.1614, 0.1106]], "relaxed_in": "r²SCAN+rVV10", "starting_structure": "a calculated one, made by putting other elements into a structure from the Materials Project or the Crystallography Open Database and relaxing it with the learned potential PET-OMat"}, "values": {"band_gap_eV": 1.74, "gap_type": "indirect", "least_direct_gap_eV": 1.88}, "ground_state": {"method": "r²SCAN+rVV10", "program": "dft", "energy_above_hull_meV_per_atom": 30, "band_gap_eV": 0.76, "magnetic_order": "antiferromagnetic"}, "notes_on_the_results": {"notes": ["The remaining notes are on the crystal's structure and ground state.", "In its magnetic order, a distortion strains the crystal by up to 1.1% and shifts atoms by up to 0.02 Å, which is averaged out in the structure that is given."]}, "run_times": {"this_property": ["HSE06 single point with band energies (36 atoms, 6 k-points, bands at 3 k-points, spin-polarised): 5.2 min on 32 vCPUs (Intel Xeon)."]}}